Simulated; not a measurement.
{"material": "amorphous SiO₂/largely crystalline HfO₂ with an oxide layer of Ac, at 3.6×10¹⁴ cations/cm²", "family": "thinner and thicker dipole layers between amorphous silica and largely crystalline hafnia", "design": {"dopant": "Ac", "codopant": null, "share": 50, "cations": 4}, "added_cations_1e14_per_cm2": {"Ac": 3.63}, "method": "Learned potentials made this structure. NEP89 quenched the two films, and PET-MAD relaxed them, and then, with every mass set to 25 u, melted the middle of the stack at 5000 K, held it at 3200 K for 4.5 ps, cooled it to 1400 K in 9 ps and then to 100 K, and relaxed it. r²SCAN at 500 eV (PAW, Γ point, dipole correction) then relaxed it for up to 12 steps, towards 0.12 eV/Å. Atoms tagged 0 stayed where the potentials put them, and those tagged 2 moved as one body. The undoped stacks' and crystalline oxides' values were calculated beforehand in the DFT code, with the same PAW files. A threshold shift is the vacuum step of a blank, which is the same stack with a layer of HfO₂, less this stack's. The blank's layer has as many cations as this one. What HSE06 adds to the blank is taken from a blank with eight. No cell was tested for whether bonds still join the silica to the hafnia.", "check_against_measurements": "At this dose the method failed its check. With La, Al and Y, mean shifts from the blank were 0.165 V off, where predicting no shift gives 0.166, though the three came out in the measured order. From the stack with no layer, which wasn't the check's zero, they were 0.05 V off. The measured values were interpolated or scaled from other doses, and the other elements and quantities are unchecked at this one. No measured shift was compared for Ac.", "limits": "There is no silicon channel, gate metal or fixed charge, and the layer was put at the interface by hand. The potentials have no explicit long-range electrostatics. PET-MAD's energies favour large dipoles more than r²SCAN's do, so it probably exaggerates differences between layers. The slab's free faces can set its gap. The melt's height is fixed by an assumed volume for each oxide, which the added thickness mostly repeats.", "note": "This is one small glass. Its step scatters from glass to glass by 0.6 to 1.2 V, depending on the layer, so only the mean of many is a prediction. A state's shares are as the DFT code divides it among the atoms, and another division would give other shares.", "zero_of_the_shifts": "The blank only adds HfO₂ to HfO₂, which should shift nothing, yet its vacuum step lies 0.21 ± 0.05 V from that of the stack with no layer, for an unknown cause. So the zero of these shifts is unsure by about that much, and those from the blank were mostly more negative than the measured ones.", "threshold_shift_of_all_cells_V": {"mean": -0.321, "standard_error": 0.074, "cells": 128, "mean_from_the_stack_with_no_layer": -0.108}, "r2SCAN": {"vacuum_step_hafnia_less_silica_eV": -0.39, "slab_gap_eV": 4.034, "highest_filled_state_shares": {"Si": 0.04, "O": 0.92, "Hf": 0.01, "Ac": 0.03}, "lowest_empty_state_shares": {"Si": 0.01, "O": 0.46, "Hf": 0.51, "Ac": 0.03}, "threshold_shift_V": -0.109, "largest_force_left_eV_per_angstrom": 0.09, "dopants": {"Ac": {"effective_coordination_number": 4.64, "oxygen_bond_angstrom": 2.456, "share_of_its_oxygens_on_Si": 0.6, "share_of_its_oxygens_on_Hf": 0.75}}, "Si_O_Si_bridges": 38, "oxygens_on_one_Si": 20, "O_O_bonds": 0}, "structure_from_the_learned_potentials": {"cell_angstrom": [10.5, 10.5, 29.0], "elements": "Si O O Si Si Si Si O O Si Si O Si O O O O O O Si O O Si O O O O Si O Si O Si O O O O O O Si O O O Si O Si O Si Si O Si O Si Si O O Si O O O O O O O Si O Si O O O O O O O O O O Hf O O O O O O Hf Hf O Hf Hf Hf Hf O Hf O O Hf Hf Hf O O O O O O Hf Hf O O O O O O O Hf O O Hf O O O O O Hf O Hf O O O O O O O Hf O Hf O Hf Hf O O O Hf O Hf Hf O O Ac Ac Ac O O O Ac O", "tags": "1110011111001010100011011001101010001010101110000111001010011011011101011112112112111111121112112111212211211121221112212111221212211211211122111111111111", "positions_angstrom": [[0.549, 0.954, 12.937], [4.409, 4.7, 10.605], [3.328, 5.884, 12.916], [3.596, 3.694, 6.505], [5.059, 10.08, 8.325], [8.641, 4.564, 11.605], [3.451, 5.838, 11.279], [7.643, 0.34, 10.929], [2.854, 3.169, 12.961], [8.04, 0.296, 15.738], [6.963, 6.134, 8.092], [6.933, 4.547, 8.383], [9.062, 10.137, 10.861], [4.485, 0.013, 5.114], [7.279, 3.77, 15.899], [4.47, 0.942, 7.629], [1.74, 1.1, 11.858], [0.477, 1.61, 7.772], [4.698, 9.013, 7.177], [1.615, 8.083, 6.964], [3.092, 5.023, 17.998], [10.277, 5.878, 9.218], [4.222, 6.594, 6.458], [10.232, 4.405, 11.286], [7.886, 3.573, 10.591], [10.227, 4.294, 7.114], [6.672, 10.283, 8.491], [4.775, 8.589, 11.115], [4.5, 1.326, 12.181], [5.058, 1.201, 6.111], [8.175, 3.816, 12.975], [3.952, 9.093, 5.713], [9.992, 10.494, 9.593], [4.401, 7.62, 5.177], [2.312, 8.982, 5.754], [0.42, 6.954, 6.891], [4.03, 7.212, 10.683], [8.428, 6.353, 7.39], [4.275, 3.41, 9.608], [5.656, 6.439, 7.2], [9.818, 0.187, 12.215], [4.059, 3.789, 8.052], [3.102, 1.985, 11.845], [3.174, 2.471, 10.29], [7.142, 3.216, 9.221], [4.502, 2.638, 5.661], [7.608, 0.792, 7.592], [0.862, 3.185, 7.589], [8.03, 2.126, 8.464], [7.606, 7.474, 10.841], [7.561, 0.968, 17.142], [0.732, 4.872, 10.065], [9.959, 5.845, 7.63], [2.048, 3.235, 6.489], [8.85, 8.501, 10.891], [10.395, 0.1, 8.025], [7.004, 7.063, 9.403], [1.39, 3.783, 9.016], [3.802, 5.15, 5.856], [4.631, 9.576, 9.804], [4.106, 9.15, 12.424], [8.996, 0.065, 7.163], [0.352, 7.562, 13.915], [5.7, 3.402, 15.704], [0.916, 9.347, 7.764], [10.404, 6.374, 14.818], [5.714, 2.625, 9.704], [6.336, 8.173, 11.597], [6.688, 1.162, 6.276], [1.94, 5.651, 10.744], [2.917, 7.122, 7.372], [8.089, 6.096, 11.604], [3.752, 10.036, 19.903], [1.334, 0.616, 19.764], [9.066, 9.797, 19.039], [6.869, 0.263, 23.886], [8.11, 2.954, 17.821], [5.493, 2.117, 14.754], [8.799, 6.039, 22.246], [0.146, 2.368, 13.699], [4.654, 4.623, 15.411], [10.063, 3.999, 21.504], [2.399, 6.15, 15.681], [5.055, 0.54, 16.208], [2.724, 4.525, 14.343], [8.031, 7.392, 17.305], [3.309, 2.944, 17.874], [7.311, 6.406, 18.919], [0.244, 2.332, 20.371], [5.397, 5.839, 22.755], [9.014, 7.263, 19.916], [5.734, 2.352, 20.963], [0.23, 5.576, 18.909], [3.71, 9.431, 22.714], [7.186, 10.5, 19.059], [10.446, 5.928, 20.891], [7.736, 7.617, 21.539], [9.585, 2.142, 18.817], [5.046, 7.428, 15.344], [5.625, 9.92, 17.874], [6.781, 4.841, 23.729], [8.693, 1.544, 14.965], [0.501, 7.54, 22.009], [5.629, 9.882, 22.695], [4.789, 8.352, 19.21], [6.725, 8.528, 19.848], [7.543, 2.706, 21.796], [6.464, 6.116, 20.901], [4.166, 2.676, 19.696], [3.872, 7.377, 20.588], [2.121, 2.502, 21.63], [2.969, 0.982, 17.439], [2.873, 0.574, 21.458], [6.195, 7.91, 22.865], [1.652, 3.298, 19.124], [9.845, 8.366, 17.731], [7.729, 4.555, 18.799], [6.515, 0.295, 21.078], [4.755, 4.126, 21.732], [6.831, 2.0, 19.25], [3.643, 6.571, 23.257], [2.96, 4.046, 20.769], [8.956, 9.505, 16.028], [2.183, 9.786, 18.465], [8.678, 9.297, 22.157], [10.022, 0.831, 21.601], [5.468, 6.633, 18.207], [9.034, 2.426, 23.835], [3.349, 8.173, 17.746], [1.97, 5.665, 21.223], [4.59, 1.317, 22.282], [1.019, 5.002, 17.269], [8.862, 5.806, 14.663], [8.311, 0.955, 22.716], [0.815, 8.445, 19.269], [10.351, 9.372, 20.891], [8.436, 4.082, 22.93], [9.896, 3.658, 16.649], [2.175, 3.363, 16.141], [6.681, 10.227, 15.011], [2.593, 7.698, 22.013], [1.588, 9.629, 21.761], [4.048, 6.482, 16.745], [9.283, 3.651, 14.64], [0.857, 9.558, 16.981], [3.719, 10.145, 15.325], [7.257, 7.661, 14.964], [2.634, 8.516, 14.053], [6.666, 1.544, 12.56], [0.593, 4.866, 14.501], [5.182, 2.662, 17.095], [1.104, 0.027, 14.139], [0.751, 1.26, 16.077], [0.048, 6.692, 16.463]]}, "structure_after_r2SCAN": {"cell_angstrom": [10.5, 10.5, 29.0], "elements": "Si O O Si Si Si Si O O Si Si O Si O O O O O O Si O O Si O O O O Si O Si O Si O O O O O O Si O O O Si O Si O Si Si O Si O Si Si O O Si O O O O O O O Si O Si O O O O O O O O O O Hf O O O O O O Hf Hf O Hf Hf Hf Hf O Hf O O Hf Hf Hf O O O O O O Hf Hf O O O O O O O Hf O O Hf O O O O O Hf O Hf O O O O O O O Hf O Hf O Hf Hf O O O Hf O Hf Hf O O Ac Ac Ac O O O Ac O", "tags": "1110011111001010100011011001101010001010101110000111001010011011011101011112112112111111121112112111212211211121221112212111221212211211211122111111111111", "positions_angstrom": [[0.678, 0.856, 12.884], [4.493, 4.686, 10.582], [3.522, 5.819, 12.903], [3.596, 3.694, 6.505], [5.059, 10.08, 8.325], [8.678, 4.556, 11.65], [3.531, 5.814, 11.263], [7.706, 0.304, 10.91], [3.062, 3.059, 13.036], [8.398, 0.214, 15.823], [6.963, 6.134, 8.092], [6.933, 4.547, 8.383], [9.112, 10.088, 10.865], [4.485, 0.013, 5.114], [7.65, 3.632, 15.955], [4.47, 0.942, 7.629], [1.846, 1.057, 11.797], [0.477, 1.61, 7.772], [4.698, 9.013, 7.177], [1.615, 8.083, 6.964], [3.48, 4.948, 18.06], [10.321, 5.89, 9.211], [4.222, 6.594, 6.458], [10.251, 4.411, 11.267], [7.869, 3.585, 10.635], [10.227, 4.294, 7.114], [6.672, 10.283, 8.491], [4.761, 8.569, 11.082], [4.624, 1.242, 12.108], [5.058, 1.201, 6.111], [8.36, 3.784, 13.04], [3.952, 9.093, 5.713], [10.025, 10.458, 9.59], [4.401, 7.62, 5.177], [2.312, 8.982, 5.754], [0.42, 6.954, 6.891], [4.069, 7.176, 10.611], [8.428, 6.353, 7.39], [4.311, 3.396, 9.601], [5.656, 6.439, 7.2], [9.893, 0.132, 12.203], [4.059, 3.789, 8.052], [3.22, 1.918, 11.847], [3.214, 2.487, 10.311], [7.158, 3.224, 9.237], [4.502, 2.638, 5.661], [7.608, 0.792, 7.592], [0.862, 3.185, 7.589], [8.03, 2.126, 8.464], [7.602, 7.454, 10.859], [8.016, 0.863, 17.265], [0.768, 4.881, 10.072], [9.959, 5.845, 7.63], [2.048, 3.235, 6.489], [8.872, 8.453, 10.911], [10.395, 0.1, 8.025], [7.025, 7.04, 9.411], [1.39, 3.783, 9.016], [3.802, 5.15, 5.856], [4.611, 9.564, 9.78], [4.028, 9.092, 12.365], [8.996, 0.065, 7.163], [0.584, 7.444, 13.974], [6.064, 3.308, 15.771], [0.916, 9.347, 7.764], [10.716, 6.237, 14.888], [5.738, 2.598, 9.67], [6.326, 8.175, 11.565], [6.688, 1.162, 6.276], [2.001, 5.601, 10.776], [2.917, 7.122, 7.372], [8.076, 6.076, 11.649], [4.174, 9.938, 19.985], [1.761, 0.504, 19.881], [9.477, 9.7, 19.129], [7.322, 0.154, 23.982], [8.551, 2.842, 17.882], [5.789, 2.03, 14.825], [9.252, 5.93, 22.342], [0.358, 2.293, 13.636], [5.053, 4.553, 15.449], [10.516, 3.89, 21.6], [2.777, 6.06, 15.751], [5.341, 0.468, 16.278], [3.068, 4.459, 14.39], [8.455, 7.324, 17.419], [3.72, 2.891, 17.976], [7.723, 6.31, 19.004], [0.692, 2.226, 20.471], [5.85, 5.73, 22.851], [9.443, 7.144, 20.016], [6.183, 2.258, 21.055], [0.662, 5.445, 18.988], [4.162, 9.322, 22.81], [7.592, 10.397, 19.138], [10.898, 5.817, 20.98], [8.188, 7.508, 21.636], [10.012, 2.103, 18.943], [5.361, 7.41, 15.415], [6.012, 9.85, 17.95], [7.234, 4.732, 23.826], [9.027, 1.457, 15.033], [0.954, 7.431, 22.106], [6.082, 9.773, 22.791], [5.204, 8.266, 19.272], [7.13, 8.415, 19.939], [7.996, 2.597, 21.892], [6.923, 5.997, 20.998], [4.634, 2.618, 19.776], [4.331, 7.286, 20.684], [2.574, 2.393, 21.726], [3.377, 0.925, 17.583], [3.326, 0.465, 21.554], [6.648, 7.801, 22.962], [2.11, 3.194, 19.257], [10.253, 8.306, 17.793], [8.122, 4.467, 18.803], [6.967, 0.186, 21.174], [5.208, 4.017, 21.828], [7.273, 1.898, 19.355], [4.095, 6.462, 23.354], [3.409, 3.934, 20.881], [9.323, 9.417, 16.093], [2.589, 9.714, 18.533], [9.13, 9.188, 22.253], [10.474, 0.722, 21.697], [5.887, 6.547, 18.259], [9.487, 2.317, 23.931], [3.747, 8.097, 17.826], [2.423, 5.556, 21.319], [5.042, 1.208, 22.378], [1.387, 4.894, 17.308], [9.181, 5.673, 14.767], [8.764, 0.846, 22.812], [1.228, 8.36, 19.33], [10.804, 9.269, 20.984], [8.888, 3.973, 23.027], [10.286, 3.513, 16.68], [2.592, 3.292, 16.212], [7.004, 10.154, 15.156], [3.045, 7.589, 22.109], [2.041, 9.52, 21.858], [4.434, 6.409, 16.814], [9.561, 3.533, 14.675], [1.276, 9.487, 17.032], [3.896, 10.272, 15.36], [7.639, 7.611, 15.075], [2.856, 8.416, 14.194], [6.798, 1.584, 12.539], [0.944, 4.756, 14.584], [5.582, 2.577, 17.176], [1.257, -0.113, 14.037], [1.263, 1.163, 15.972], [0.413, 6.576, 16.526]]}, "run_times": ["melt and quench of 2 cells with the learned potential PET-MAD, 64 runs (154 atoms): 1,925 to 4,629 s each on 4 vCPUs (AMD EPYC, Intel Xeon).", "r²SCAN relaxation, 128 runs (154 atoms): 229 to 1,231 s each on 16 vCPUs (AMD EPYC, Intel Xeon).", "HSE06 single point, 4 runs (154 atoms): 626 to 1,275 s each on 16 vCPUs (AMD EPYC)."]}